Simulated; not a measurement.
{"formula": "Na5CuO2Te", "space_group": "P4/mmm", "property": "band gap under pressure", "method": {"name": "r²SCAN, from cells of slightly less and more volume with the shape and atoms relaxed, at 0 K", "program": "dft", "known_error": "In our tests of r²SCAN on nine mostly stiff crystals without moments, the gap's dE/d ln V was on average 1.0 eV from the measured one and its dE/dP 7 meV per GPa, though a soft crystal's error per GPa can be many times that."}, "notes": ["The slopes leave out spin–orbit coupling, which can change them.", "The remaining notes are on the crystal's structure and ground state.", "r²SCAN puts Cu's and Ag's filled d levels too high, so such a compound's gap is typically 0.6 to 1.1 eV too narrow, and can close."], "caution": "Some of these results are doubtful; see the notes after them.", "structure": {"cell": {"a": 4.699, "c": 8.32}, "sites": [["Na", "1a", 0, 0, 0], ["Na", "4i", 0, 0.5, 0.2581], ["Cu", "1b", 0, 0, 0.5], ["O", "2g", 0, 0, 0.2857], ["Te", "1c", 0.5, 0.5, 0]], "relaxed_in": "r²SCAN", "starting_structure": "a calculated one, made by putting other elements into a structure from the Materials Project or the Crystallography Open Database and relaxing it with the learned potential PET-OMat"}, "values": {"gap_slope_with_pressure_meV_per_GPa": null, "gap_slope_with_log_volume_eV": null, "least_direct_gap_slope_with_log_volume_eV": 0.31, "hydrostatic_bulk_modulus_GPa": 35.6}, "ground_state": {"method": "r²SCAN", "program": "dft", "energy_above_hull_meV_per_atom": 0, "band_gap_eV": 1.89, "band_gap_with_spin_orbit_eV": 1.79, "magnetic_order": "none"}, "notes_on_the_results": {"notes": ["With 2% less and more volume (steps of 0.02 in ln V), and the shape and atoms relaxed, the pressure changes by +0.74 and −0.68 GPa, which is a bulk modulus of 35.6 GPa. Each 1% of volume changes a by 0.38% and c by 0.25%.", "The r²SCAN gap changes by +11 meV when squeezed and by −37 meV when stretched. Those make no single slope, as the bottom of the conduction bands moves to another k-point when squeezed. The squeezed side alone gives a dE/d ln V of −0.54 eV and the stretched side −1.83, and neither counts as a result.", "The least direct gap changes by −7 meV when squeezed and by +5 meV when stretched, so its dE/d ln V is 0.31 eV and its dE/dP is −8.7 meV per GPa.", "A slope of under 1 eV in the volume is within the method's error, so even its sign is unsure."]}, "run_times": {"this_property": ["r²SCAN relaxation in a fixed cell, 5 runs (9 atoms, 192 k-points): from 7 s (1 step) to 14 s (4 steps) on 4 vCPUs (AMD EPYC), summing to 49 s.", "r²SCAN single point with band energies, 3 runs (9 atoms, 75 k-points): from 5 s (bands at 31 k-points) to 6 s (bands at 35 k-points) on 4 vCPUs (AMD EPYC), summing to 17 s.", "Together these used 4.4 vCPU-minutes."]}}